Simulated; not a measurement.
{"formula": "BeO", "space_group": "P6_3mc", "property": "a dopant's or impurity's charge states, levels and formation energy", "of": {"defect": "Au on Be's site"}, "series": ["Guests on Be's site in BeO (P6_3mc)", "Au on Be's site in different crystals"], "results": {"r²SCAN": {"method": {"name": "r²SCAN supercell at one k-point, searched from several starting structures in PBEsol, corrected for its size, and set against HSE06's band edges, with the energies of the states that are stable or nearly so from a larger supercell of 224 atoms", "program": "VASP 6.6.1 for the supercells and the alignment of the band edges, and our DFT code for the host's permittivities, gap in HSE06 and competing phases, with our own scripts for the search, the relaxations and the size correction", "known_error": "As it's run here, against 33 measured levels of 4d and 5d metals on a site (21 in Si or Ge), this method was 0.18 eV off on average, or 14% of the gap (35% at worst), and mostly too high, where guessing mid-gap is 26% off. Any that it didn't find in the gap (5) count as at its edge. That passed our mark. As it's run here, 23 levels of single acceptors were 0.20 eV from measured ones on average, or 48% of their mean depth, and mostly too deep. It gave no value for 1 more, which may be the harder ones. The tests of the method as it's run here weren't blind: the calculation, and our rules for which values count, were refined after results on those cases had been seen, though nothing was fitted to them. With earlier builds and no larger supercell, a blind test missed our pass mark on 15 acceptors, whose depths were 0.20 eV from measured ones on average (75% of the mean depth), and mostly too large. Formation energies were checked only for 8 interstitial 3d metals in Si, and were 0.43 eV (16%) from measured ones on average, and mostly too low.", "formation_energies": "They are VASP's, all lowered by 0.08 eV, which is our DFT code's difference from it on single points at a charge of −1, each with its own elements. That is because VASP's PAW files here are lighter."}, "values": {"host_band_gap_in_HSE06_eV": 9.56, "stable_charges": [2, 1, 0, -1, -3], "further_charges_may_be_stable": true, "transition_levels": [{"charges": "+2/+1", "above_valence_band_eV": 1.16, "below_conduction_band_eV": 8.4}, {"charges": "+1/0", "above_valence_band_eV": 2.7, "below_conduction_band_eV": 6.87}, {"charges": "0/-1", "above_valence_band_eV": 3.61, "below_conduction_band_eV": 5.95}, {"charges": "-1/-3", "above_valence_band_eV": 7.94, "below_conduction_band_eV": 1.63}], "formation_energy_with_fermi_level_at_valence_band_top_eV": {"+3": 2.9, "+2": 2.39, "+1": 3.55, "0": 6.25, "-1": 9.86, "-2": 17.83, "-3": 25.74}, "formation_energy_with_fermi_level_in_mid_gap_eV": 5.08, "growth_for_these_energies": {"favours_the_defect": "most", "chemical_potentials_from_elements_at_0_K_eV": {"Au": 0.0, "Be": -4.85}, "in_equilibrium_with": ["elemental Au", "O₂ gas at 1000 K and 1 bar"]}, "unpaired_electrons": {"+2": 1, "+1": 0, "0": 1, "-1": 0, "-3": 0}, "capture_of_a_carrier": {"charge_before": 0, "captures": "electron", "zero_phonon_line_eV": 5.95, "relaxation_energy_eV": 1.17, "mean_phonon_energy_meV": 93, "huang_rhys_factor": 12.6, "classical_barrier_to_nonradiative_capture_eV": 4.88, "emission_peak_if_radiative_eV": 4.78, "emission_width_at_300_K_eV": 0.8}}, "bader_charges": {"method": "Bader's partition of r²SCAN's density in our DFT code, on VASP's structures and spins, in units of e. They are usually much smaller than formal charges.", "by_the_cell's_charge": {"+2": {"guest": 1.32, "atom_that_it_replaces": 1.76, "nearest_neighbours": [{"element": "O", "count": 5, "mean_charge": -1.36, "in_the_perfect_crystal": -1.76}]}, "+1": {"guest": 1.11, "atom_that_it_replaces": 1.76, "nearest_neighbours": [{"element": "O", "count": 5, "mean_charge": -1.47, "in_the_perfect_crystal": -1.76}]}, "0": {"guest": 0.78, "atom_that_it_replaces": 1.76, "nearest_neighbours": [{"element": "O", "count": 4, "mean_charge": -1.54, "in_the_perfect_crystal": -1.76}]}, "−1": {"guest": 0.37, "atom_that_it_replaces": 1.76, "nearest_neighbours": [{"element": "O", "count": 4, "mean_charge": -1.62, "in_the_perfect_crystal": -1.76}]}, "−3": {"guest": -0.83, "atom_that_it_replaces": 1.76, "nearest_neighbours": [{"element": "Be", "count": 4, "mean_charge": 1.75, "in_the_perfect_crystal": 1.76}, {"element": "O", "count": 4, "mean_charge": -1.72, "in_the_perfect_crystal": -1.76}]}}}, "second_code": {"method": "Our DFT code repeated the stable states in r²SCAN as single points on VASP's structures and spins, with its own PAW files and its own energies of the elements. It then searched each for a lower electronic state, with the spin free and the atoms held. The structures, the band edges, any change in a larger supercell and any hydrogen-like estimate are taken from the first calculation, so those aren't checked.", "levels_above_valence_band": {"(+2/+1)": {"VASP_eV": 1.16, "dft_eV": 1.15, "difference_as_percent_of_the_gap": -0.1}, "(+1/0)": {"VASP_eV": 2.7, "dft_eV": 2.71, "difference_as_percent_of_the_gap": 0.2}, "(0/−1)": {"VASP_eV": 3.61, "dft_eV": 3.62, "difference_as_percent_of_the_gap": 0.1}, "(−1/−3)": {"VASP_eV": 7.94, "dft_eV": 7.94, "difference_as_percent_of_the_gap": 0.0}}, "formation_energy_from_the_elements_in_mid_gap": {"VASP_eV": 10.01, "dft_eV": 9.93, "difference_as_percent": -0.8}, "search_by_charge": {"+2": "It found no state more than 0.05 eV lower.", "+1": "It found no state more than 0.05 eV lower.", "0": "It found no state more than 0.05 eV lower.", "−1": "It found no state more than 0.05 eV lower.", "−3": "It found no state more than 0.05 eV lower."}}, "g0w0": {"method": "Our DFT code ran G₀W₀ from r²SCAN, without spin–orbit coupling, on the host's own cell, with a k-mesh of 5×5×3, and on the defect's closed shells, with the supercell's 104 sites and one k-point. A closed shell's quasiparticle gives the level with the atoms held, and our own code corrects that for the cell's size, taking its charge as a point. VASP's energy of the relaxation that follows is added where an electron leaves, and subtracted where one arrives. A level that takes several electrons at once is the mean of its steps. These levels weren't converged in the cell's size or checked against measurements, and a d or f level can depend strongly on the functional from which G₀W₀ starts.", "host's_gap_eV": 11.27, "levels": {"(+2/+1)": {"r²SCAN's_level_as_percent_of_HSE06's_gap": 12, "G₀W₀'s_level_above_its_valence_band_eV": 1.79, "as_percent_of_its_gap": 16, "steps": [{"from_charge": 1, "to_charge": 2, "G₀W₀'s_level_with_the_atoms_held_eV": 0.94, "r²SCAN's_relaxation_energy_eV": 0.82, "change_in_a_larger_supercell_eV": 0.03}]}, "(+1/0)": {"r²SCAN's_level_as_percent_of_HSE06's_gap": 28, "G₀W₀'s_level_above_its_valence_band_eV": 3.21, "as_percent_of_its_gap": 29, "steps": [{"from_charge": 1, "to_charge": 0, "G₀W₀'s_level_with_the_atoms_held_eV": 4.86, "r²SCAN's_relaxation_energy_eV": 1.64, "change_in_a_larger_supercell_eV": -0.01}]}, "(0/−1)": {"r²SCAN's_level_as_percent_of_HSE06's_gap": 38, "G₀W₀'s_level_above_its_valence_band_eV": 4.26, "as_percent_of_its_gap": 38, "steps": [{"from_charge": -1, "to_charge": 0, "G₀W₀'s_level_with_the_atoms_held_eV": 3.23, "r²SCAN's_relaxation_energy_eV": 1.06, "change_in_a_larger_supercell_eV": -0.04}]}, "(−1/−3)": {"r²SCAN's_level_as_percent_of_HSE06's_gap": 83, "G₀W₀'s_level_above_its_valence_band_eV": 8.82, "as_percent_of_its_gap": 78, "steps": [{"from_charge": -1, "to_charge": -2, "G₀W₀'s_level_with_the_atoms_held_eV": 10.29, "r²SCAN's_relaxation_energy_eV": 1.25, "change_in_a_larger_supercell_eV": -0.13}, {"from_charge": -3, "to_charge": -2, "G₀W₀'s_level_with_the_atoms_held_eV": 7.44, "change_in_a_larger_supercell_eV": -0.13}]}}}}, "HSE06": {"method": {"name": "HSE06 supercell at one k-point, with the atoms relaxed from where r²SCAN left them after a search in PBEsol, and also from where the other hybrid did, and corrected for its size, with r²SCAN's changes of energy in a larger supercell of 224 atoms", "program": "Our DFT code, after the semilocal runs in VASP 6.6.1, with our own scripts for the search, the relaxations and the size correction", "known_error": "As it's run here, against 33 measured levels of 4d and 5d metals on a site (21 in Si or Ge), this method was 0.12 eV off on average, or 10% of the gap (32% at worst), and mostly too high, where guessing mid-gap is 26% off. Any that it didn't find in the gap (6) count as at its edge. That passed our mark. As it's run here, 22 levels of single acceptors were 0.12 eV from measured ones on average, or 29% of their mean depth. It gave no value for 2 more, which may be the harder ones. The tests of the method as it's run here weren't blind: the calculation, and our rules for which values count, were refined after results on those cases had been seen, though nothing was fitted to them."}, "values": {"host_band_gap_eV": 9.56, "stable_charges": [2, 1, 0, -1, -3], "further_charges_may_be_stable": true, "transition_levels": [{"charges": "+2/+1", "above_valence_band_eV": 0.8, "below_conduction_band_eV": 8.77}, {"charges": "+1/0", "above_valence_band_eV": 2.55, "below_conduction_band_eV": 7.02}, {"charges": "0/-1", "above_valence_band_eV": 3.37, "below_conduction_band_eV": 6.19}, {"charges": "-1/-3", "above_valence_band_eV": 7.93, "below_conduction_band_eV": 1.63}], "capture_of_a_carrier": {"charge_before": 0, "captures": "electron", "zero_phonon_line_eV": 6.19, "relaxation_energy_eV": 1.25, "mean_phonon_energy_meV": 95, "huang_rhys_factor": 13.1, "classical_barrier_to_nonradiative_capture_eV": 4.91, "emission_peak_if_radiative_eV": 4.95, "emission_width_at_300_K_eV": 0.83}}}, "DD-RSH-CAM": {"method": {"name": "DD-RSH-CAM supercell at one k-point, with the atoms relaxed from where r²SCAN left them after a search in PBEsol, and corrected for its size, with r²SCAN's changes of energy in a larger supercell of 224 atoms", "program": "Our DFT code, after the semilocal runs in VASP 6.6.1, with our own scripts for the search, the relaxations and the size correction", "known_error": "As it's run here, against 31 measured levels of 4d and 5d metals on a site (21 in Si or Ge), this method was 0.17 eV off on average, or 13% of the gap (32% at worst), and mostly too high, where guessing mid-gap is 25% off. Any that it didn't find in the gap (6) count as at its edge. That passed our mark. It gave no value for 2 more. As it's run here, 20 levels of single acceptors were 0.53 eV from measured ones on average, or 122% of their mean depth, and mostly too deep. We count that as a miss. It gave no value for 4 more, which may be the harder ones. The tests of the method as it's run here weren't blind: the calculation, and our rules for which values count, were refined after results on those cases had been seen, though nothing was fitted to them."}, "values": {"host_band_gap_eV": 11.66, "stable_charges": [3, 2, 1, 0, -1, -3], "further_charges_may_be_stable": true, "transition_levels": [{"charges": "+3/+2", "above_valence_band_eV": 0.55, "below_conduction_band_eV": 11.11}, {"charges": "+2/+1", "above_valence_band_eV": 2.02, "below_conduction_band_eV": 9.65}, {"charges": "+1/0", "above_valence_band_eV": 3.73, "below_conduction_band_eV": 7.94}, {"charges": "0/-1", "above_valence_band_eV": 4.64, "below_conduction_band_eV": 7.02}, {"charges": "-1/-3", "above_valence_band_eV": 9.51, "below_conduction_band_eV": 2.15}], "capture_of_a_carrier": {"charge_before": 0, "captures": "electron", "zero_phonon_line_eV": 7.02, "relaxation_energy_eV": 1.32, "mean_phonon_energy_meV": 96, "huang_rhys_factor": 13.7, "classical_barrier_to_nonradiative_capture_eV": 6.17, "emission_peak_if_radiative_eV": 5.7, "emission_width_at_300_K_eV": 0.86}}}}, "formation_energy_from_the_elements_in_mid_gap": {"about": "The guest comes from its element at 0 K, and any atom that it replaces returns to its own, so no compound limits their chemical potentials. The Fermi level is in the middle of HSE06's gap, and each method has its own lowest charge there. The elements have r²SCAN's structures and magnetic orders in each method, but for weak moments and moves worth under 0.05 eV, and any change that r²SCAN found in a larger supercell is added in each. Unless it's noted otherwise, the r²SCAN and rev-vdW-DF2 values are VASP's, shifted by our DFT code's difference from it on single points in r²SCAN. The HSE06 value comes from the same code and supercells as its levels, with no dispersion forces. The rev-vdW-DF2 value comes from single points in VASP on r²SCAN's structures and spins, at each charge within 0.5 eV of the lowest in r²SCAN. HSE06's and rev-vdW-DF2's formation energies haven't been checked against measurements.", "r²SCAN": {"program": "VASP, shifted towards our DFT code", "charge": -1, "energy_eV": 9.93}, "HSE06": {"program": "our DFT code", "charge": -1, "energy_eV": 9.64, "by_charge_with_fermi_level_at_valence_band_top_eV": {"+2": 7.71, "+1": 8.51, "0": 11.05, "−1": 14.43, "−3": 30.29}}, "rev-vdW-DF2": {"program": "VASP, shifted towards our DFT code", "charge": -1, "energy_eV": 9.8}, "agreement": {"on_the_sign": "they agree", "spread_eV": 0.29, "spread_as_percent_of_the_mean_size": 3}}, "explaining_quantities": {"about": "These are for the first supercell, and the charges that came out stable, except those whose energy is only an estimate. Each functional relaxes from the last one's structure, and stops once it's predicted to gain under 8 meV more (16 in r²SCAN, after its first step), so distances may be a few hundredths of an Å off its own minimum, or still the last one's. One k-point can split bonds that should be equal, by as much as 6% for a soft centre in a narrow gap, and so a splitting of that size doesn't show a real distortion. A guest's move off its site may be false too. Orbitals are Kohn–Sham ones at the supercell's one k-point, which misses the band edges, and count from that functional's own valence-band top with no correction for the cell's charge, so they aren't transition levels. The nearest atoms needn't all be bonded.", "host_band_edges_on_r²SCAN's_structure_with_the_mean_potentials_aligned": {"r²SCAN": {"valence_band_top_eV": 0.0, "conduction_band_bottom_eV": 8.57}, "HSE06": {"valence_band_top_eV": -0.89, "conduction_band_bottom_eV": 8.67}}, "host_static_permittivity_in_r²SCAN_principal_values": [6.7, 6.7, 7.5], "r²SCAN": {"moments_and_shares": "within VASP's atomic spheres", "nearest_atoms_of_the_replaced_atom_Å": {"O": [1.64, 1.64, 1.64, 1.65]}, "by_charge": {"+2": {"nearest_atoms_Å": {"O": [1.98, 1.98, 1.98, 2.03, 2.07]}, "guest_off_its_site_Å": 0.27, "largest_move_of_a_host_atom_Å": 0.47, "the_cell's_moment_μB": 1, "moment_on_the_guest_μB": 0.31, "highest_filled_orbital": {"eV": 0.18, "percent_on_the_guest": 31}, "lowest_empty_orbital": {"eV": 1.07, "percent_on_the_guest": 38}}, "+1": {"no_atom_moved_in_this_functional": true, "nearest_atoms_Å": {"O": [1.97, 2.03, 2.06, 2.06, 2.06]}, "guest_off_its_site_Å": 0.2, "largest_move_of_a_host_atom_Å": 0.49, "the_cell's_moment_μB": 0, "highest_filled_orbital": {"eV": 1.08, "percent_on_the_guest": 41}, "lowest_empty_orbital": {"eV": 2.68, "percent_on_the_guest": 48}}, "0": {"no_atom_moved_in_this_functional": true, "nearest_atoms_Å": {"O": [2.04, 2.08, 2.08, 2.08, 2.53]}, "guest_off_its_site_Å": 0.1, "largest_move_of_a_host_atom_Å": 0.47, "the_cell's_moment_μB": 1, "moment_on_the_guest_μB": 0.5, "highest_filled_orbital": {"eV": 1.69, "percent_on_the_guest": 51}, "lowest_empty_orbital": {"eV": 2.53, "percent_on_the_guest": 57}}, "-1": {"nearest_atoms_Å": {"O": [2.07, 2.14, 2.15, 2.15]}, "guest_off_its_site_Å": 0.11, "largest_move_of_a_host_atom_Å": 0.52, "the_cell's_moment_μB": 0, "highest_filled_orbital": {"eV": 2.54, "percent_on_the_guest": 64}, "lowest_empty_orbital": {"eV": 6.93, "percent_on_the_guest": 42}}, "-3": {"nearest_atoms_Å": {"Be": [2.58, 2.58, 2.59, 2.7, 2.7], "O": [2.25, 2.25, 2.32, 2.43]}, "guest_off_its_site_Å": 0.16, "largest_move_of_a_host_atom_Å": 0.9, "the_cell's_moment_μB": 0, "highest_filled_orbital": {"eV": 5.15, "percent_on_the_guest": 40}, "lowest_empty_orbital": {"eV": 9.07, "percent_on_the_guest": 17}}}}, "HSE06": {"moments_and_shares": "Hirshfeld's and Voronoi's, in our DFT code", "nearest_atoms_of_the_replaced_atom_Å": {"O": [1.64, 1.64, 1.64, 1.65]}, "by_charge": {"+2": {"nearest_atoms_Å": {"O": [1.95, 1.95, 1.97, 1.99, 2.08]}, "guest_off_its_site_Å": 0.29, "largest_move_of_a_host_atom_Å": 0.5, "the_cell's_moment_μB": 1, "moment_on_the_guest_μB": 0.32, "highest_filled_orbital": {"eV": 0.11, "percent_on_the_guest": 24}, "lowest_empty_orbital": {"eV": 2.17, "percent_on_the_guest": 33}}, "+1": {"nearest_atoms_Å": {"O": [1.96, 1.99, 2.05, 2.05, 2.05]}, "guest_off_its_site_Å": 0.21, "largest_move_of_a_host_atom_Å": 0.52, "the_cell's_moment_μB": 0, "highest_filled_orbital": {"eV": 1.05, "percent_on_the_guest": 32}, "lowest_empty_orbital": {"eV": 4.11, "percent_on_the_guest": 44}}, "0": {"nearest_atoms_Å": {"O": [2.03, 2.07, 2.07, 2.07, 2.52]}, "guest_off_its_site_Å": 0.1, "largest_move_of_a_host_atom_Å": 0.46, "the_cell's_moment_μB": 1, "moment_on_the_guest_μB": 0.54, "highest_filled_orbital": {"eV": 1.68, "percent_on_the_guest": 42}, "lowest_empty_orbital": {"eV": 3.85, "percent_on_the_guest": 53}}, "-1": {"nearest_atoms_Å": {"O": [2.06, 2.13, 2.13, 2.14]}, "guest_off_its_site_Å": 0.1, "largest_move_of_a_host_atom_Å": 0.51, "the_cell's_moment_μB": 0, "highest_filled_orbital": {"eV": 2.53, "percent_on_the_guest": 54}, "lowest_empty_orbital": {"eV": 8.21, "percent_on_the_guest": 30}}, "-3": {"nearest_atoms_Å": {"Be": [2.58, 2.6, 2.61, 2.7, 2.71], "O": [2.21, 2.23, 2.32, 2.43]}, "guest_off_its_site_Å": 0.14, "largest_move_of_a_host_atom_Å": 0.9, "the_cell's_moment_μB": 0, "highest_filled_orbital": {"eV": 5.66, "percent_on_the_guest": 30}, "lowest_empty_orbital": {"eV": 10.03, "percent_on_the_guest": 10}}}}, "DD-RSH-CAM": {"moments_and_shares": "Hirshfeld's and Voronoi's, in our DFT code", "nearest_atoms_of_the_replaced_atom_Å": {"O": [1.64, 1.64, 1.64, 1.65]}, "by_charge": {"+3": {"nearest_atoms_Å": {"O": [1.9, 1.9, 1.95, 1.96, 1.99, 2.04]}, "guest_off_its_site_Å": 0.49, "largest_move_of_a_host_atom_Å": 0.73, "the_cell's_moment_μB": 0, "highest_filled_orbital": {"eV": -0.32, "percent_on_the_guest": 2}, "lowest_empty_orbital": {"eV": 5.08, "percent_on_the_guest": 38}}, "+2": {"nearest_atoms_Å": {"O": [1.93, 1.94, 1.96, 1.97, 2.13]}, "guest_off_its_site_Å": 0.3, "largest_move_of_a_host_atom_Å": 0.53, "the_cell's_moment_μB": 1, "moment_on_the_guest_μB": 0.24, "highest_filled_orbital": {"eV": 0.17, "percent_on_the_guest": 23}, "lowest_empty_orbital": {"eV": 4.64, "percent_on_the_guest": 28}}, "+1": {"nearest_atoms_Å": {"O": [1.95, 1.96, 2.04, 2.04, 2.05]}, "guest_off_its_site_Å": 0.2, "largest_move_of_a_host_atom_Å": 0.56, "the_cell's_moment_μB": 0, "highest_filled_orbital": {"eV": 1.12, "percent_on_the_guest": 30}, "lowest_empty_orbital": {"eV": 6.45, "percent_on_the_guest": 46}}, "0": {"nearest_atoms_Å": {"O": [2.02, 2.06, 2.07, 2.07, 2.52]}, "guest_off_its_site_Å": 0.1, "largest_move_of_a_host_atom_Å": 0.45, "the_cell's_moment_μB": 1, "moment_on_the_guest_μB": 0.58, "highest_filled_orbital": {"eV": 1.72, "percent_on_the_guest": 40}, "lowest_empty_orbital": {"eV": 6.29, "percent_on_the_guest": 56}}, "-1": {"nearest_atoms_Å": {"O": [2.07, 2.13, 2.13, 2.13]}, "guest_off_its_site_Å": 0.09, "largest_move_of_a_host_atom_Å": 0.51, "the_cell's_moment_μB": 0, "highest_filled_orbital": {"eV": 2.64, "percent_on_the_guest": 53}, "lowest_empty_orbital": {"eV": 10.55, "percent_on_the_guest": 30}}, "-3": {"nearest_atoms_Å": {"Be": [2.61, 2.61, 2.62, 2.72, 2.72], "O": [2.21, 2.22, 2.32, 2.44]}, "guest_off_its_site_Å": 0.12, "largest_move_of_a_host_atom_Å": 0.89, "the_cell's_moment_μB": 0, "highest_filled_orbital": {"eV": 6.44, "percent_on_the_guest": 31}, "lowest_empty_orbital": {"eV": 12.22, "percent_on_the_guest": 8}}}}}, "structure": {"host": {"relaxed_in": "r²SCAN", "relaxed_by": "our DFT code", "cell": {"a": 2.691, "c": 4.371}, "sites": [["Be", "2b", "1/3", "2/3", 0], ["O", "2b", "1/3", "2/3", 0.3777]], "starting_structure": "a measured one from the Crystallography Open Database"}, "defect_in_r²SCAN": {"supercell_vectors_Å": [[6.727, 6.991, 0.0], [-2.691, 9.321, 0.0], [4.036, 2.33, 8.741]], "the_16_nearest_atoms_from_the_guest_by_charge_Å": {"+2": [["O", -1.78, -0.78, -0.35], ["O", 0.01, 0.1, 1.98], ["O", 1.79, -0.78, -0.35], ["O", 0.01, 0.09, -2.03], ["O", 0.01, 2.04, -0.35], ["Be", -1.52, -0.71, -2.0], ["Be", 1.53, -0.71, -2.01], ["Be", 0.01, 1.82, -2.0], ["Be", -1.44, -2.28, 0.26], ["Be", 1.43, -2.29, 0.26], ["Be", -2.87, 0.18, 0.27], ["Be", 2.89, 0.16, 0.27], ["O", -0.01, -2.89, -0.3], ["Be", -1.41, -0.66, 2.46], ["Be", 1.42, -0.67, 2.46], ["Be", 1.43, 2.55, 0.26]], "+1": [["O", 0.0, 0.0, 1.97], ["O", 0.0, 0.0, -2.03], ["O", 0.0, 2.02, -0.38], ["O", 1.75, -1.02, -0.39], ["O", -1.76, -1.01, -0.38], ["Be", 0.0, 1.72, -1.98], ["Be", 1.48, -0.87, -1.98], ["Be", -1.49, -0.86, -1.98], ["Be", 1.41, 2.43, 0.22], ["Be", -2.81, 0.0, 0.22], ["Be", 2.81, -0.03, 0.22], ["Be", -1.4, 2.44, 0.23], ["Be", 1.4, -2.44, 0.22], ["Be", -1.42, -2.43, 0.22], ["Be", -1.39, -0.8, 2.42], ["Be", -0.01, 1.61, 2.42]], "0": [["O", 0.0, 0.0, 2.04], ["O", -1.73, -1.0, -0.55], ["O", 0.0, 2.0, -0.55], ["O", 1.73, -1.01, -0.55], ["O", 0.0, 0.0, -2.53], ["Be", -1.44, -0.83, -2.12], ["Be", 0.0, 1.66, -2.12], ["Be", 1.44, -0.84, -2.13], ["Be", 1.39, 2.4, 0.1], ["Be", -2.78, -0.01, 0.1], ["Be", 2.78, -0.03, 0.1], ["Be", 1.39, -2.41, 0.1], ["Be", -1.38, 2.42, 0.1], ["Be", -1.42, -2.4, 0.1], ["Be", 1.38, -0.81, 2.34], ["Be", 0.0, 1.6, 2.35]], "-1": [["O", -0.03, -0.01, 2.07], ["O", 1.7, -1.01, -0.83], ["O", -0.03, 1.98, -0.81], ["O", -1.73, -0.99, -0.8], ["Be", 1.34, -0.8, 2.18], ["Be", -0.03, 1.58, 2.18], ["Be", -1.4, -0.79, 2.18], ["Be", 2.72, -0.04, -0.12], ["Be", 1.33, 2.38, -0.13], ["Be", 1.36, -2.37, -0.12], ["Be", -1.37, 2.39, -0.12], ["Be", -2.76, -0.02, -0.13], ["Be", -1.43, -2.37, -0.12], ["O", -0.02, 0.0, -2.82], ["Be", -1.42, -0.81, -2.33], ["Be", -0.03, 1.62, -2.34]], "-3": [["Be", -0.06, 1.36, 1.73], ["O", -1.79, -1.08, -0.85], ["O", 1.72, -1.13, -0.92], ["O", -0.09, 2.11, -0.96], ["O", -0.08, -0.06, 2.43], ["Be", 1.26, -0.83, 2.09], ["Be", 1.26, 2.25, -0.16], ["Be", 2.59, -0.09, -0.13], ["Be", -1.42, -0.83, 2.14], ["Be", -1.4, 2.31, -0.16], ["Be", 1.31, -2.41, -0.14], ["Be", -2.75, -0.07, -0.14], ["Be", -1.45, -2.4, -0.13], ["Be", -0.06, 1.57, -2.38], ["O", -0.05, -0.07, -2.86], ["Be", 1.34, -0.88, -2.38]]}}}, "notes": {"on all the methods": ["Charges from +3 to −3 were calculated, in a supercell of 104 atoms whose images lie 9.7 Å apart. There, at one mean-value k-point, away from Γ, VASP relaxed 91 defect structures with PBEsol, and then, with r²SCAN, the best at each charge that the defect held. A relaxation stops, often at its first step in the second functional, once it is predicted to gain under 4 meV more in the first or 8 meV in the second (16 after its first step), and that gain is counted. One that runs out of steps may have up to 50 meV left. The size correction (after Kumagai and Oba) uses a static permittivity of 6.7 to 7.5 by axis. Of the structures in PBEsol, 56 began from random distortions, at charges of +2, +1, 0, −1, −2 and −3, and one of these came to no usable end. Where PBEsol left other forms near the best there, the lowest few were relaxed in r²SCAN too. Last, eight in PBEsol began from the best structure of a nearby charge. That stage found no clearly lower state that is counted.", "Only the nearest neighbours are listed, so longer bonds may be left out.", "Every value leaves out spin–orbit coupling, which in r²SCAN hardly changes the host's gap. It is strong in the 5d shell of Au, so any level or spin that involves that shell is less sure.", "The host was relaxed with its symmetry kept. On a coarser k-mesh that both codes took, VASP's gap with the supercell's PAW files differs from our DFT code's in HSE06 by +0.000 eV (+0.0%), and in DD-RSH-CAM by −0.006 eV (−0.1%).", "DD-RSH-CAM's share of exact exchange comes from the electronic permittivity in r²SCAN, and wasn't made self-consistent. Fitted to the screening in the random-phase approximation on r²SCAN's bands, its inverse range is 1.55 Å⁻¹.", "The search can still miss a lower structure. In 91 settled defects of a random sample, twelve further random starting structures at each charge that they held lowered the least energy at some Fermi level by over 0.1 eV in 11, in r²SCAN's first supercell. The median of those falls was 0.4 eV (17% of the gap), and the largest 1.9 eV. Counting unstable charges too, 27 of 424 states fell by over 0.1 eV. This record's values include no such further random structures.", "To scale any error here, 0.1 eV is 1% of this crystal's gap in HSE06. The tests and other runs of ours that the methods' notes cite mostly used earlier builds of the programs."], "on r²SCAN": ["Aligned by the mean electrostatic potential, HSE06's valence-band top lies 0.89 eV below r²SCAN's, and its conduction-band bottom 0.10 eV above r²SCAN's, whose gap is 8.57 eV with the supercell's settings. Unless it is said below, a deep level stays put while those edges move, so its depth changes by that edge's shift.", "With r²SCAN, VASP also relaxed the states that are stable or nearly so in a larger supercell, of 224 atoms whose images lie 12.5 Å apart, and corrected them likewise. That changed their energies by −0.17 eV at +2, −0.14 eV at +1, −0.15 eV at 0, −0.19 eV at −1, −0.32 eV at −2 and −0.45 eV at −3. The results include those changes, while the structures and the relaxation that follows a capture are the first cell's. Any other charge takes the change of the nearest one that was repeated. Counting from the valence-band top, the first cell alone gave (+2/+1) at 1.13 eV; (+1/0) at 2.70 eV; (0/−1) at 3.65 eV; (−1/−3) at 8.07 eV. A still larger cell might move (−1/−3) and the formation energy by up to as much again, either way.", "The level (−1/−3) takes more than one electron at once, but there the charge −2 lies 0.03 eV higher, so near that a negative U isn't shown.", "At a charge of +1, it has 5 O at 1.97 to 2.06 Å, where Be had 4 O at 1.64 Å. At a charge of 0, with one unpaired electron and 51% of the atoms' spin on one Au, it has 4 O at 2.04 to 2.08 Å, where Be had 4 O at 1.64 Å. At a charge of +2, with one unpaired electron and 68% of the atoms' spin on one O and one Au, it has 5 O at 1.98 to 2.07 Å, where Be had 4 O at 1.64 Å, and lies 0.3 Å off the site. At a charge of −1, it has 4 O at 2.07 to 2.15 Å, where Be had 4 O at 1.64 Å. At a charge of −3, it has 4 Be at 2.20 to 2.59 Å and 4 O at 2.25 to 2.43 Å, where Be had 4 O at 1.64 Å and 3 Be at 2.69 Å, and 2 O atoms have moved 0.7 to 0.9 Å away from the defect's site.", "At a charge of 0 the defect can capture an electron from the conduction-band bottom, which frees 5.95 eV. The atoms then move, by 3.0 amu^½ Å in mass-weighted distance, and give 1.17 eV to phonons, so the emission peaks at 4.78 eV. Of that relaxation, 0.43 eV is the correction for the cell's size, mostly for the ions' polarisation beyond it. The motion and its forces are only those within the cell. By the forces that set off that motion, the phonons' mean energy is 93 meV, and so the Huang–Rhys factor is 13. That makes the band 0.78 eV wide at half its height in the cold, and 0.80 eV at 300 K. The two states' parabolas cross 4.9 eV up, which is the classical barrier to capture without light. Any error in HSE06's gap passes into these energies. Stiff modes rule the phonons' mean energy, so the Huang–Rhys factor is a lower bound. This isn't the light of a transition within Au's own d or f shells, which wasn't calculated. In our tests of an earlier version of this method in GaN, emission peaks were 0.15 to 0.9 eV too low, or 4 to 26% of its gap.", "At a charge of +3 and +1 at least one starting structure didn't settle, or moved atoms too far out for this cell, and is left out. Where Au has a partly filled d or f shell, its levels are less sure, since r²SCAN misplaces such a shell.", "O₂ is taken as no richer than at 1000 K and 1 bar, and all else is at 0 K. With the Fermi level less than 0.99 eV below the conduction-band bottom its energy is below zero, so it would form until it had pushed the Fermi level back.", "The supercell's shape and volume were held, and the strain around this Au reaches its images, so the formation energies may be too high or too low.", "The size correction reaches 3.3 eV in the first supercell, so the energy at a charge of +3, +2 and −3 is less sure. HSE06 often makes so wide a gap too narrow, by a few tenths of an eV or, in the widest, by over 2 eV, so levels may lie further from one edge or both than is given, and one just inside the true gap may be missed. The edges' error also passes into the formation energies of charged states, and of those with a shallow or localised carrier.", "The chemical potentials rest on energies at 0 K in r²SCAN, by our DFT code, of the elements, the host and any competing phases, each relaxed within its symmetry and searched for lower magnetic states in small cells. Those phases were picked from lists of known and predicted crystals by earlier calculations and learned potentials' estimates, so one may have been missed. Unmeasured cells that seem to be only the host with a little of the guest weren't counted."], "on HSE06": ["Our DFT code then relaxed the perfect cell and eight of the defect's structures in HSE06, on the same lattice. The perfect cell's atoms hardly moved. The valence-band top and the gap of 9.56 eV are HSE06's by our DFT code for the crystal's own cell, whose atoms were relaxed likewise, but on a k-mesh and with its symmetry kept. That hardly changed the gap.", "At each structure's end our DFT code searched for a lower electronic state, with the net spin free. The atoms were held in that search, so it can miss a state that is lower only once they have moved. For the states that count it found none more than 0.03 eV lower.", "At a charge of +3 the defect was also relaxed from the structure and spin that it has in DD-RSH-CAM, which gave the state that counts, whose gain on relaxing is from there.", "With r²SCAN, VASP also relaxed the states that are stable or nearly so in a larger supercell, of 224 atoms whose images lie 12.5 Å apart, and corrected them likewise. That changed their energies by −0.17 eV at +2, −0.14 eV at +1, −0.15 eV at 0, −0.19 eV at −1, −0.32 eV at −2 and −0.45 eV at −3. HSE06 wasn't run in that cell, and its energies at those charges are given the same changes. A still larger cell might move a level by up to as much again, either way. Any other charge takes the change of the nearest one that was repeated.", "As the Fermi level rises through the gap, the defect's charge goes from +2 to +1, then 0, then −1, then −3. (+2/+1) lies 0.80 eV above the valence-band top and 8.77 eV below the conduction-band bottom. (+1/0) lies 2.55 eV above the valence-band top and 7.02 eV below the conduction-band bottom. (0/−1) lies 3.37 eV above the valence-band top and 6.19 eV below the conduction-band bottom. (−1/−3) lies 7.93 eV above the valence-band top and 1.63 eV below the conduction-band bottom. It takes more than one electron at once, but there the charge −2 lies 0.08 eV higher, so near that a negative U isn't shown.", "Counting from the valence-band top, the study from r²SCAN's energies, in the same gap, has (+2/+1) at 1.16 eV; (+1/0) at 2.70 eV; (0/−1) at 3.61 eV; (−1/−3) at 7.94 eV.", "At a charge of +1, it has 5 O at 1.96 to 2.05 Å, where Be had 4 O at 1.64 Å. At a charge of +2, with one unpaired electron and 71% of the atoms' spin on one O and one Au, it has 5 O at 1.95 to 2.08 Å, where Be had 4 O at 1.64 Å, and lies 0.3 Å off the site. At a charge of 0, with one unpaired electron and 54% of the atoms' spin on one Au, it has 4 O at 2.03 to 2.07 Å, where Be had 4 O at 1.64 Å. At a charge of −1, it has 4 O at 2.06 to 2.14 Å, where Be had 4 O at 1.64 Å.", "At a charge of +3 it can rearrange, but the best such structure that was found misses being stable by 0.51 eV where it comes nearest: it has 6 O at 1.91 to 2.09 Å, where Be had 4 O at 1.64 Å, and lies 0.5 Å off the site.", "The defect's own relaxation in HSE06 gained 0.05 eV at +3, 0.04 eV at +2, 0.03 eV at +1, 0.01 eV at 0, 0.02 eV at −1, 0.02 eV at −2 and 0.03 eV at −3.", "At a charge of 0 the defect can capture an electron from the conduction-band bottom, which frees 6.19 eV. The atoms then move, by 2.9 amu^½ Å in mass-weighted distance, and give 1.25 eV to phonons, so the emission peaks at 4.95 eV. Of that relaxation, 0.44 eV is the correction for the cell's size, mostly for the ions' polarisation beyond it. The motion and its forces are only those within the cell. By the forces that set off that motion, the phonons' mean energy is 95 meV, and so the Huang–Rhys factor is 13. That makes the band 0.81 eV wide at half its height in the cold, and 0.83 eV at 300 K. The two states' parabolas cross 4.9 eV up, which is the classical barrier to capture without light. Any error in HSE06's gap passes into these energies. Stiff modes rule the phonons' mean energy, so the Huang–Rhys factor is a lower bound. This isn't the light of a transition within Au's own d or f shells, which wasn't calculated. This hybrid's light, as it's calculated here, wasn't checked against measurement.", "At a charge of +3 and +1 at least one starting structure didn't settle, or moved atoms too far out for this cell, and is left out. Where Au has a partly filled d or f shell, its levels are less sure, since its starting structures and spins come from semilocal functionals, and a hybrid too can misplace such a shell.", "HSE06 often makes so wide a gap too narrow, by a few tenths of an eV or, in the widest, by over 2 eV, so levels may lie further from one edge or both than is given, and one just inside the true gap may be missed.", "The search can miss holes that are trapped on separate anions, and the hybrid was given a further start for them only where its notes say so, on one choice of atoms. So a state with several holes may lie lower than any here, by some tenths of an eV or more, which would move or add levels on the valence band's side."], "on DD-RSH-CAM": ["Our DFT code then relaxed the perfect cell and seven of the defect's structures in DD-RSH-CAM, on the same lattice. The perfect cell's atoms hardly moved. The valence-band top and the gap of 11.66 eV are DD-RSH-CAM's by our DFT code for the crystal's own cell, whose atoms were relaxed likewise, but on a k-mesh and with its symmetry kept. That narrowed the gap by 0.01 eV. DD-RSH-CAM's share of exact exchange falls from 100% at short range to 34% at long range, which is the inverse of the crystal's electronic permittivity, and is half way between at 0.3 Å.", "At each structure's end our DFT code searched for a lower electronic state, with the net spin free. The atoms were held in that search, so it can miss a state that is lower only once they have moved. For the states that count it found none more than 0.03 eV lower.", "With r²SCAN, VASP also relaxed the states that are stable or nearly so in a larger supercell, of 224 atoms whose images lie 12.5 Å apart, and corrected them likewise. That changed their energies by −0.17 eV at +2, −0.14 eV at +1, −0.15 eV at 0, −0.19 eV at −1, −0.32 eV at −2 and −0.45 eV at −3. DD-RSH-CAM wasn't run in that cell, and its energies at those charges are given the same changes. A still larger cell might move a level by up to as much again, either way. Any other charge takes the change of the nearest one that was repeated.", "As the Fermi level rises through the gap, the defect's charge goes from +3 to +2, then +1, then 0, then −1, then −3. (+3/+2) lies 0.55 eV above the valence-band top and 11.11 eV below the conduction-band bottom. (+2/+1) lies 2.02 eV above the valence-band top and 9.65 eV below the conduction-band bottom. (+1/0) lies 3.73 eV above the valence-band top and 7.94 eV below the conduction-band bottom. (0/−1) lies 4.64 eV above the valence-band top and 7.02 eV below the conduction-band bottom. (−1/−3) lies 9.51 eV above the valence-band top and 2.15 eV below the conduction-band bottom. It takes more than one electron at once, but there the charge −2 lies 0.07 eV higher, so near that a negative U isn't shown.", "Counting from the valence-band top, the study from r²SCAN's energies, in HSE06's gap of 9.6 eV, has (+2/+1) at 1.16 eV; (+1/0) at 2.70 eV; (0/−1) at 3.61 eV; (−1/−3) at 7.94 eV. That puts (+2/+1) 8.41 eV, (+1/0) 6.87 eV, (0/−1) 5.95 eV and (−1/−3) 1.63 eV below HSE06's conduction-band bottom.", "At a charge of +1, it has 5 O at 1.95 to 2.05 Å, where Be had 4 O at 1.64 Å. At a charge of +2, with one unpaired electron and 77% of the atoms' spin on one O and one Au, it has 5 O at 1.93 to 2.13 Å, where Be had 4 O at 1.64 Å, and lies 0.3 Å off the site. At a charge of 0, with one unpaired electron and 57% of the atoms' spin on one Au, it has 4 O at 2.02 to 2.07 Å, where Be had 4 O at 1.64 Å. At a charge of +3, it has 6 O at 1.90 to 2.04 Å, where Be had 4 O at 1.64 Å, and lies 0.5 Å off the site, and one O atom has moved 0.7 Å towards the defect's site. At a charge of −1, it has 4 O at 2.07 to 2.13 Å, where Be had 4 O at 1.64 Å.", "The defect's own relaxation in DD-RSH-CAM gained 0.76 eV at +3, 0.12 eV at +2, 0.10 eV at +1, 0.04 eV at 0, 0.02 eV at −1, 0.04 eV at −2 and 0.05 eV at −3.", "At a charge of 0 the defect can capture an electron from the conduction-band bottom, which frees 7.02 eV. The atoms then move, by 2.8 amu^½ Å in mass-weighted distance, and give 1.32 eV to phonons, so the emission peaks at 5.70 eV. Of that relaxation, 0.45 eV is the correction for the cell's size, mostly for the ions' polarisation beyond it. The motion and its forces are only those within the cell. By the forces that set off that motion, the phonons' mean energy is 96 meV, and so the Huang–Rhys factor is 14. That makes the band 0.84 eV wide at half its height in the cold, and 0.86 eV at 300 K. The two states' parabolas cross 6.2 eV up, which is the classical barrier to capture without light. Any error in DD-RSH-CAM's gap passes into these energies. Stiff modes rule the phonons' mean energy, so the Huang–Rhys factor is a lower bound. This isn't the light of a transition within Au's own d or f shells, which wasn't calculated. This hybrid's light, as it's calculated here, wasn't checked against measurement.", "At a charge of +3 and +1 at least one starting structure didn't settle, or moved atoms too far out for this cell, and is left out. Where Au has a partly filled d or f shell, its levels are less sure, since its starting structures and spins come from semilocal functionals, and a hybrid too can misplace such a shell.", "In the study in r²SCAN, the last hole at a charge of +3 is bound hardly more deeply, if at all, than one that traps itself in the perfect crystal, which gains 0.62 eV with its self-interaction avoided. So it may belong or pass to the host, and that charge may not be stable. In our tests on oxides of Zn, Cd or main-group metals, DD-RSH-CAM's gap was usually wider than the measured one, in nine of them by 0.7 eV on average. So this gap may be too wide, and levels may lie nearer one edge or both than is given.", "The search can miss holes that are trapped on separate anions, and the hybrid was given a further start for them only where its notes say so, on one choice of atoms. So a state with several holes may lie lower than any here, by some tenths of an eV or more, which would move or add levels on the valence band's side.", "No charge more positive than +3 was calculated, though it may reach one, so a level may be missing, and the formation energy too high."]}, "run_times": ["HSE06 single point, with a search for lower states, in our DFT code, 2 runs (104 atoms): 123 to 160 s each on 8 vCPUs (AMD EPYC, Intel Xeon).", "HSE06 relaxation, with a search for lower states, in our DFT code, 9 runs (104 atoms): 61 to 2,676 s each on 8 vCPUs (AMD EPYC, Intel Xeon).", "HSE06 band edges of the host in our DFT code, 2 runs (4 atoms): 5 to 6 s each on 16 vCPUs (AMD EPYC).", "HSE06 relaxation of the host's own cell in our DFT code (4 atoms): 7 s on 8 vCPUs (AMD EPYC).", "DD-RSH-CAM single point, with a search for lower states, in our DFT code, 2 runs (104 atoms): 153 to 230 s each on 8 vCPUs (AMD EPYC, Intel Xeon).", "DD-RSH-CAM relaxation, with a search for lower states, in our DFT code, 9 runs (104 atoms): 119 to 2,407 s each on 8 vCPUs (AMD EPYC, Intel Xeon).", "DD-RSH-CAM band edges of the host in our DFT code (4 atoms): 6 s on 16 vCPUs (AMD EPYC).", "DD-RSH-CAM relaxation of the host's own cell in our DFT code (4 atoms): 14 s on 8 vCPUs (AMD EPYC).", "DD-RSH-CAM band edges of the host in our DFT code (4 atoms): 28 s on 8 vCPUs (Intel Xeon).", "HSE06 single point of a reference in our DFT code, 2 runs (1 to 2 atoms): 10 to 15 s each on 8 vCPUs (AMD EPYC).", "r²SCAN single point, with a search for lower states, in our DFT code, 6 runs (104 atoms): 33 to 113 s each on 8 vCPUs (AMD EPYC, Intel Xeon).", "r²SCAN single point of a reference in our DFT code, 2 runs (1 to 2 atoms): 3 to 7 s each on 8 vCPUs (AMD EPYC, Intel Xeon).", "G₀W₀ of the host in our DFT code (4 atoms): 12 s on 16 vCPUs (Intel Xeon).", "G₀W₀ of a doped supercell in our DFT code, 3 runs (104 atoms): 38 to 258 s each on 16 vCPUs (AMD EPYC, Intel Xeon)."]}